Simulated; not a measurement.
{"formula": "RbLi2SeCl", "space_group": "I4mm", "property": "spin–orbit splittings at the band edges", "method": {"name": "r²SCAN with spin–orbit coupling", "program": "dft", "known_error": "In our tests on 11 semiconductors with no atom heavier than tellurium, r²SCAN's split-off energies were typically 5% under the measured ones (in Carrier and Wei, arXiv:cond-mat/0403409), while its gaps are usually too narrow, and its spin splittings have had only one test against measurement (Sakano et al., arXiv:1205.3005)."}, "notes": ["The bands, and so the gap, were made self-consistent with spin–orbit coupling, with no atom moved.", "Coordinates of k are in the reciprocal axes of the conventional cell.", "The remaining notes are on the crystal's structure and ground state.", "The gap in r²SCAN+rVV10 is typically 20 to 30% too narrow, by our tests."], "values": {"r²SCAN_gap_without_the_coupling_eV": 3.5, "r²SCAN_gap_with_the_coupling_eV": 3.48, "valence_top_at": "near k = (0.54, 0.01, 0.04)", "conduction_bottom_at": "Γ", "valence_spin_splitting_meV": 11, "conduction_spin_splitting_meV": 0, "conduction_spin_splitting_coefficient_α_eV_Å": "under 0.05"}, "structure": {"cell": {"a": 4.208, "c": 13.274}, "sites": [["Rb", "2a", 0, 0, 0], ["Li", "4b", 0, 0.5, 0.2383], ["Se", "2a", 0, 0, 0.643], ["Cl", "2a", 0, 0, 0.3427]], "relaxed_in": "r²SCAN+rVV10", "starting_structure": "a calculated one from the Alexandria database"}, "ground_state": {"method": "r²SCAN+rVV10", "program": "dft", "energy_above_hull_meV_per_atom": 62, "magnetic_order": "none"}, "notes_on_the_results": {"notes": ["Without the coupling, neither edge is a threefold level that lies clear of the other bands, so no split-off energy is given.", "Spins at the valence edge: the band's two branches lie 11 meV apart. The edge is a valley away from the k-points at which time reversal makes them meet, so it has no linear coefficient. Of such points the band comes nearest to the edge at the zone-boundary point k = (0.5, 0, 0.5), 5.8 meV lower, near which its branches part by 2αk, with α of 0.26 eV Å along [0 1 0] and next to nothing across it.", "Spins at the conduction edge: the band's two branches lie within 1 meV of each other. Near Γ they have no splitting that is linear in k, or one with a coefficient under 0.05 eV Å. The fit gives about 0.005, which is too small to be resolved here."]}, "run_times": {"this_property": ["r²SCAN single point, 2 runs (5 atoms): 6 s (72 k-points) and 11 s (400 k-points) on 4 vCPUs (Intel Xeon).", "r²SCAN single point with band energies, 2 runs (5 atoms, 72 k-points): 6 s (bands at 8 k-points) and 10 s (bands at 61 k-points) on 4 vCPUs (Intel Xeon).", "r²SCAN+SOC single point with band energies (5 atoms, 72 k-points, with a search for the band edges over many further k-points): 12 s on 16 vCPUs (Intel Xeon).", "Together these used 5.4 vCPU-minutes."]}}